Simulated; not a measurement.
{"formula": "MnNb2O6", "space_group": "Pbcn", "property": "the electronic and static permittivities, Born charges and optical vibrations at Γ", "method": {"name": "the dielectric response, starting from the crystal as relaxed in r²SCAN+D3", "program": "our DFT code", "run_in": "r²SCAN+D3, with HSE06's ε∞", "as_run": ["Our DFT code calculated the vibrations at Γ and the Born charges in r²SCAN+D3, from the forces and the Berry phases with atoms moved, for the relaxed crystal, in its magnetic order. Perturbation theory here doesn't take that functional with spin, so the electronic permittivity is HSE06's, on the same structure. In our tests HSE06's electronic permittivity was 5% below the measured one in MnO, and 7 to 25% below PBEsol+U's in four oxides."], "by_quantity": ["birefringence: HSE06, on the structure from r²SCAN+D3, of the electrons alone, at long wavelengths; in size", "electronic permittivity: HSE06, on the structure from r²SCAN+D3", "refractive index: HSE06, on the structure from r²SCAN+D3, of the electrons alone, at long wavelengths"], "in_general": "Perturbation theory gives the electronic permittivity and, except in most magnets, the Born charges. Where it can't take the ground state's functional, another stands in. Harmonic vibrations give the ions' part. Against measurements, r²SCAN's electronic permittivity was typically 5% off (HSE06's 2%), at worst 31% high or 66% low, and the top frequency 3%. Across 120 crystals, r²SCAN's static permittivity was typically 4% off below 20, and 21% above. Our DFT code gives the electrons' response and force constants. A repeat uses VASP. Our own scripts take slopes where runs give only forces or Berry phases, impose symmetry and sum rules, find the modes, and apply Gonze and Lee's formulas."}, "notes": ["Our DFT code calculated the vibrations at Γ and the Born charges in r²SCAN+D3, from the forces and the Berry phases with atoms moved, for the relaxed crystal, in its magnetic order. Perturbation theory here doesn't take that functional with spin, so the electronic permittivity is HSE06's, on the same structure. In our tests HSE06's electronic permittivity was 5% below the measured one in MnO, and 7 to 25% below PBEsol+U's in four oxides."], "caution": "Some of these results are doubtful; see the notes after them.", "values": {"electronic_permittivity": "4.96 (in HSE06, on the structure from r²SCAN+D3)", "static_permittivity": 23.0, "refractive_index": "2.226 (in HSE06, on the structure from r²SCAN+D3)", "birefringence": "0.106 (in HSE06, on the structure from r²SCAN+D3)", "lowest_optical_vibration_at_Γ_in_cm⁻¹": "69 (in r²SCAN+D3)", "highest_vibration_at_Γ_without_the_longitudinal_shift_in_cm⁻¹": "842 (in r²SCAN+D3)", "highest_vibration_at_Γ_with_the_longitudinal_shift_in_cm⁻¹": 866}, "structure": {"cell": {"a": 14.38, "b": 5.748, "c": 5.06}, "sites": [["Mn", "4c", 0, 0.1768, 0.25], ["Nb", "8d", 0.1617, 0.3178, 0.7572], ["O", "8d", 0.0812, 0.1158, 0.9077], ["O", "8d", 0.0975, 0.3992, 0.4373], ["O", "8d", 0.2443, 0.3746, 0.0854]], "relaxed_in": "r²SCAN+D3", "starting_structure": "a measured one from the Crystallography Open Database"}, "notes_on_the_results": {"notes": ["Electronic permittivity ε∞, with the ions held: 4.95 along a, 4.73 along b and 5.20 along c, with a mean of 4.96. Well below the gap and above the vibrations, the mean gives a refractive index of 2.226, and the birefringence is 0.106.", "Born charges in e, as means over directions: Mn +2.79 (principal values +2.57, +2.57 and +3.24), Nb +6.21 (principal values +5.17, +6.25 and +7.21), O1 −2.21 (principal values −3.94, −1.54 and −1.15), O2 −2.55 (principal values −4.22, −2.27 and −1.14), O3 −2.85 (principal values −5.06, −2.49 and −1.00).", "Static permittivity, with the ions free and the cell held: 18.2 along a, 19.8 along b and 30.9 along c, with a mean of 23.0. Of the 18.0 that the ions add to the mean, 3.21 comes from the vibration at 240 cm⁻¹ (kinetic energy 52% O, 27% Mn and 21% Nb), 2.12 from that at 221 cm⁻¹ (67% O and 30% Nb) and 1.98 from that at 253 cm⁻¹ (49% Nb and 49% O). The lowest vibration that adds 0.1 or more is at 130 cm⁻¹ (70% Nb and 26% Mn), and adds 0.24. The polar vibrations' mean frequency, weighted by what each adds and taken over inverse squares, is 240 cm⁻¹.", "Optical vibrations at Γ, without the longitudinal shift, run from 69 to 842 cm⁻¹, and number 105. The lowest one's kinetic energy is 71% Nb and 29% O, and the highest one's 83% O and 16% Nb. With the field that a long polar wave brings, the highest frequency in any direction is 866 cm⁻¹.", "For comparison, the crystal was relaxed again and calculated wholly in PBEsol, with a U of 3.9 eV on Mn, without dispersion forces. Its volume there is 1.1% larger. That gives a mean electronic permittivity of 5.62 and a static one of 23.9, with the lowest vibration at 66 cm⁻¹."], "on_the_method": {"caveats": ["D3's coefficients change steeply with this crystal's size, which may have given it a false cell, energy, modulus or magnetic order."]}}, "run_times": {"this_calculation": ["Our DFT code, r²SCAN+D3 finite-difference Γ-point phonons with their ground state (36 atoms, 40 k-points, spin-polarised): 23 min on 16 vCPUs (AMD EPYC).", "Our DFT code, r²SCAN+D3 single point with Berry-phase polarisation, 28 runs (36 atoms, 60 k-points, spin-polarised): 2.8 to 12 min each on 16 vCPUs, summing to 2.2 h.", "Our DFT code, HSE06 single point (36 atoms, 12 k-points, spin-polarised): 67 s on 16 vCPUs (AMD EPYC).", "Our DFT code, HSE06 DFPT permittivity and Born charges with their ground state (36 atoms, 12 k-points, spin-polarised): 15 min on 32 vCPUs (AMD EPYC).", "Our DFT code, PBEsol+U single point (36 atoms, 24 k-points, spin-polarised): 30 s on 4 vCPUs (AMD EPYC).", "Our DFT code, PBEsol+U single point (36 atoms, 100 k-points, spin-polarised): 28 s on 16 vCPUs (AMD EPYC).", "Our DFT code, PBEsol+U relaxation (36 atoms, 24 k-points, spin-polarised, 6 steps): 21 s on 16 vCPUs (AMD EPYC).", "Our DFT code, PBEsol+U single point with band energies, 3 runs (36 atoms, 100 k-points, spin-polarised): from 49 s (bands at 16 k-points) to 50 s (bands at 14 k-points) on 16 vCPUs, summing to 2.5 min.", "Our DFT code, PBEsol+U DFPT Γ-point phonons, permittivity and Born charges with their ground state (36 atoms, 40 k-points, 160-point k-mesh for the field's response in a reduced basis, spin-polarised): 2.0 h on 16 vCPUs (Intel Xeon).", "Together these used 82 vCPU-hours."]}}